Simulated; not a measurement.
{"formula": "SiC", "space_group": "R3m", "property": "band gap under pressure", "method": {"name": "r²SCAN, from cells of slightly less and more volume with the shape and atoms relaxed, at 0 K", "program": "dft", "known_error": "In our tests of r²SCAN on nine mostly stiff crystals without moments, the gap's dE/d ln V was on average 1.0 eV from the measured one and its dE/dP 7 meV per GPa, though a soft crystal's error per GPa can be many times that."}, "notes": ["The remaining notes are on the crystal's structure and ground state.", "The gap in r²SCAN is typically 20 to 30% too narrow, by our tests."], "caution": "Some of these results are doubtful; see the notes after them.", "structure": {"cell": {"a": 3.079, "c": 143.503}, "sites": [["Si", "3a", 0, 0, 0], ["Si", "3a", 0, 0, 0.0351], ["Si", "3a", 0, 0, 0.0877], ["Si", "3a", 0, 0, 0.1404], ["Si", "3a", 0, 0, 0.193], ["Si", "3a", 0, 0, 0.2456], ["Si", "3a", 0, 0, 0.2983], ["Si", "3a", 0, 0, 0.3509], ["Si", "3a", 0, 0, 0.4035], ["Si", "3a", 0, 0, 0.4386], ["Si", "3a", 0, 0, 0.5088], ["Si", "3a", 0, 0, 0.5439], ["Si", "3a", 0, 0, 0.614], ["Si", "3a", 0, 0, 0.6491], ["Si", "3a", 0, 0, 0.7193], ["Si", "3a", 0, 0, 0.7895], ["Si", "3a", 0, 0, 0.8246], ["Si", "3a", 0, 0, 0.8947], ["Si", "3a", 0, 0, 0.9298], ["C", "3a", 0, 0, 0.0132], ["C", "3a", 0, 0, 0.0483], ["C", "3a", 0, 0, 0.1009], ["C", "3a", 0, 0, 0.1535], ["C", "3a", 0, 0, 0.2062], ["C", "3a", 0, 0, 0.2588], ["C", "3a", 0, 0, 0.3115], ["C", "3a", 0, 0, 0.3641], ["C", "3a", 0, 0, 0.4167], ["C", "3a", 0, 0, 0.4518], ["C", "3a", 0, 0, 0.5219], ["C", "3a", 0, 0, 0.557], ["C", "3a", 0, 0, 0.6272], ["C", "3a", 0, 0, 0.6623], ["C", "3a", 0, 0, 0.7325], ["C", "3a", 0, 0, 0.8026], ["C", "3a", 0, 0, 0.8377], ["C", "3a", 0, 0, 0.9079], ["C", "3a", 0, 0, 0.943]], "relaxed_in": "r²SCAN", "starting_structure": "a calculated one from the Materials Project"}, "values": {"gap_slope_with_pressure_meV_per_GPa": -0.4, "gap_slope_with_log_volume_eV": 0.08, "least_direct_gap_slope_with_log_volume_eV": -0.16, "hydrostatic_bulk_modulus_GPa": 228}, "measured": ["Measured on SiC (cubic, F-43m): bulk modulus 225 GPa.", "Measured on SiC (phase not stated): bulk modulus 214 GPa (polycrystal, ultrasonic).", "Measured on SiC (β (3C), F-43m): bulk modulus 225 GPa (298 K, from elastic constants).", "Measured on SiC (3C, F-43m): pressure slope of the gap -3.4 meV/GPa (reanalysed experimental data, absorption edge).", "Measured on SiC (3C, F-43m): pressure slope of the gap -4 meV/GPa (indirect gap, initial slope at zero pressure, corrected for TO(X) phonon shift, optical absorption)."], "ground_state": {"method": "r²SCAN", "program": "dft", "energy_above_hull_meV_per_atom": 0, "band_gap_eV": 2.21, "magnetic_order": "none"}, "notes_on_the_results": {"notes": ["With 2% less and more volume (steps of 0.02 in ln V), and the shape and atoms relaxed, the pressure changes by +4.73 and −4.38 GPa, which is a bulk modulus of 228 GPa. Each 1% of volume changes a by 0.33% and c by 0.33%.", "The r²SCAN gap changes by −1 meV when squeezed and by +2 meV when stretched, so dE/d ln V is 0.08 eV and dE/dP is −0.4 meV per GPa.", "The least direct gap changes by +3 meV when squeezed and by −3 meV when stretched, so its dE/d ln V is −0.16 eV and its dE/dP is 0.7 meV per GPa.", "A slope of under 1 eV in the volume is within the method's error, so even its sign is unsure.", "The remaining notes are on the crystal's structure and ground state.", "One structure of this formula that might lie lower, SiC (a second form in space group R3m, with 98 atoms in its primitive cell), went uncalculated, so the energy above the hull may be too low."]}, "run_times": {"this_property": ["r²SCAN relaxation in a fixed cell, 5 runs (38 atoms, 169 k-points): from 16 s (1 step) to 33 s (3 steps) on 16 vCPUs (AMD EPYC), summing to 2.0 min.", "r²SCAN single point with band energies, 3 runs (38 atoms, 64 k-points, bands at 20 k-points): 10 to 15 s each on 16 vCPUs (AMD EPYC), summing to 37 s.", "Together these used 41 vCPU-minutes."]}}